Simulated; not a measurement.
{"formula": "Ca2CuAu4Ge3", "space_group": "P-4m2", "property": "Mössbauer parameters", "of": {"nucleus": "197Au"}, "method": {"name": "r²SCAN", "program": "dft", "known_error": "Those of linear gold(I) were 11 to 38% too small, and those of square-planar gold(III) up to 1.9 mm/s off, most of all where the measured one is near zero."}, "notes": ["Spin–orbit coupling is left out, which can move the gradients at and beside Au. In our tests it moved some heavy elements' by next to nothing, and Bi's in Bi₂Se₃ by over half.", "The line was fitted to shifts from −1.47 to +2.45 mm/s, so one outside that range may be further off."], "caution": "Some of these results are doubtful; see the notes after them.", "values": {"sites": {"Au1": {"isomer_shift_mm_per_s": null, "quadrupole_splitting_mm_per_s": -0.31, "Vzz_1e21_V_per_m2": -2.95, "asymmetry": 0, "Vzz_axis": "along c"}, "Au2": {"isomer_shift_mm_per_s": null, "quadrupole_splitting_mm_per_s": -0.21, "Vzz_1e21_V_per_m2": -1.95, "asymmetry": 0, "Vzz_axis": "along c"}, "Au3": {"isomer_shift_mm_per_s": null, "quadrupole_splitting_mm_per_s": 1.79, "Vzz_1e21_V_per_m2": 16.7, "asymmetry": 0.31, "Vzz_axis": "at right angles to c"}}}, "structure": {"cell": {"a": 4.386, "c": 10.418}, "sites": [["Ca", "2g", 0, 0.5, 0.2488], ["Cu", "1a", 0, 0, 0], ["Au", "1c", 0.5, 0.5, 0.5], ["Au", "1d", 0, 0, 0.5], ["Au", "2g", 0, 0.5, 0.8742], ["Ge", "1b", 0.5, 0.5, 0], ["Ge", "2g", 0, 0.5, 0.6366]], "relaxed_in": "r²SCAN", "starting_structure": "a calculated one from the Alexandria database"}, "ground_state": {"method": "r²SCAN", "program": "dft", "energy_above_hull_meV_per_atom": 54, "magnetic_order": "none"}, "notes_on_the_results": {"notes": ["The parameters are for atoms at rest. Velocities are for the γ ray of 77.3 keV. The splitting has the sign of eQVzz, for the ground level's tabulated quadrupole moment Q of +547 mb (Stone, IAEA, INDC(NDS)-0833, 2021). A site's number counts its element's sites in the structure's order.", "At Au1 the isomer shift comes out as +2.22 mm/s.", "At Au2 the isomer shift comes out as +2.15 mm/s.", "At Au2, a coarser mesh of k-points changes the quadrupole splitting by 0.01 mm/s.", "At Au3 the isomer shift comes out as +4.41 mm/s.", "By Löwdin's projections in the DFT code, Au1's d orbitals hold 9.62 electrons, and dxy + dx²−y² − (dxz + dyz)/2 − dz² is +0.02, with z along the axis of Vzz; Au2's d orbitals hold 9.62 electrons, and dxy + dx²−y² − (dxz + dyz)/2 − dz² is +0.02, with z along the axis of Vzz; Au3's d orbitals hold 9.60 electrons, and dxy + dx²−y² − (dxz + dyz)/2 − dz² is −0.06, with z along the axis of Vzz. These counts move charge from anions to cations, so they compare only between sites with like neighbours, and to about 0.03 electron. A positive imbalance makes Vzz more positive, but uneven p orbitals, which aren't counted, often outweigh it.", "The isomer shift is against a source in Pt, from the density at the nucleus by a straight line that is fitted to the measured shifts of 12 sites. It misses those by nearly a fifth of their range, so the shift isn't given as a value."]}, "run_times": {"this_property": ["r²SCAN single point with electric field gradients (10 atoms, 1,960 k-points): 1.8 min on 4 vCPUs (Intel Xeon).", "r²SCAN single point with electric field gradients on a coarser k-mesh as a check (10 atoms, 968 k-points): 2.3 min on 4 vCPUs (Intel Xeon).", "r²SCAN single point (10 atoms, 432 k-points): 50 s on 4 vCPUs (AMD EPYC).", "Together these used 20 vCPU-minutes."]}}